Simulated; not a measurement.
{"formula": "C11H8Cl4N3ORe", "space_group": "P-1", "property": "Bader charges", "method": {"name": "r²SCAN+rVV10, with Bader's analysis of the density", "program": "our DFT code", "known_error": "In our tests on over 100 crystals, our DFT code's and VASP's mean charges of an element differed by 0.01 e in the median, and by about 0.3 e at most, in perchlorates, where our DFT code's match a calculation with all the electrons."}, "notes": ["Sites are numbered by element in the order of the structure's list, and are given only where an element's atoms differ by 0.05 e or more.", "A Bader charge is not an oxidation state: in a salt it's usually smaller, and in an alloy it also counts how the atoms share the space.", "Our own script averages the atoms' charges, and gives any maximum of the density on a bond between two like atoms of a non-metal or metalloid to those atoms.", "The values leave out spin–orbit coupling."], "caution": "The crystal's structure or ground state is in some doubt; see the notes after the results.", "structure": {"cell": {"a": 6.868, "b": 8.452, "c": 13.128, "alpha": 78.48, "beta": 77.8, "gamma": 71.57}, "sites": [["Re", "2i", 0.0145, 0.4178, 0.252], ["C", "2i", 0.0989, 0.2008, 0.0414], ["C", "2i", 0.1218, 0.1056, 0.1401], ["C", "2i", 0.1541, 0.8537, 0.6056], ["C", "2i", 0.1837, 0.124, 0.9519], ["C", "2i", 0.2288, 0.9339, 0.1495], ["C", "2i", 0.2496, 0.6273, 0.5136], ["C", "2i", 0.2517, 0.948, 0.5231], ["C", "2i", 0.2931, 0.9542, 0.9619], ["C", "2i", 0.317, 0.858, 0.0601], ["C", "2i", 0.3514, 0.7128, 0.4289], ["C", "2i", 0.3535, 0.8754, 0.4338], ["O", "2i", 0.1656, 0.4454, 0.1361], ["N", "2i", 0.0259, 0.1793, 0.234], ["N", "2i", 0.0538, 0.9214, 0.695], ["N", "2i", 0.1551, 0.6949, 0.6017], ["H", "2i", 0.0075, 0.3316, 0.034], ["H", "2i", 0.1642, 0.1946, 0.8747], ["H", "2i", 0.2434, 0.0751, 0.5309], ["H", "2i", 0.2423, 0.5022, 0.5115], ["H", "2i", 0.2435, 0.8617, 0.2268], ["H", "2i", 0.4041, 0.726, 0.066], ["H", "2i", 0.4315, 0.9451, 0.3682], ["H", "2i", 0.4278, 0.6509, 0.3604], ["Cl", "2i", 0.0752, 0.3362, 0.6748], ["Cl", "2i", 0.2863, 0.3186, 0.3541], ["Cl", "2i", 0.3115, 0.481, 0.8022], ["Cl", "2i", 0.4008, 0.8603, 0.8498]], "relaxed_in": "r²SCAN+rVV10", "starting_structure": "a measured one from the Crystallography Open Database"}, "values": {"mean_charges_e": {"Re": 2.27, "C": 0.18, "O": -0.73, "N": -0.86, "H": 0.11, "Cl": -0.45}, "charges_of_unlike_sites_e": {"C1": 0.01, "C2": 0.32, "C3": 0.99, "C4": 0.04, "C5": 0.01, "C6": 0.51, "C7": 0.01, "C8": 0.05, "C9": 0.03, "C10": -0.01, "C11": -0.02, "N1": -0.65, "N2": -0.56, "N3": -1.36, "Cl1": -0.51, "Cl2": -0.54, "Cl3": -0.52, "Cl4": -0.22}, "mean_basin_volumes_Å3": {"Re": 11.8, "C": 10.0, "O": 17.6, "N": 11.7, "H": 6.1, "Cl": 30.0}}, "ground_state": {"method": "r²SCAN+rVV10", "program": "our DFT code", "energy_above_hull_meV_per_atom": 297, "magnetic_order": "none"}, "notes_on_the_results": {"notes": ["The remaining notes are on the crystal's structure and ground state.", "Its volume ends 5% smaller than in the measured structure from which it began. The calculation leaves out thermal and zero-point expansion.", "In our tests on crystals of molecules, so narrow a gap in r²SCAN+rVV10 was typically 25 to 40% narrower than HSE06's."]}, "run_times": {"this_property": ["Our DFT code, r²SCAN+rVV10 single point with Bader charges (56 atoms, 72 k-points): 1.7 min on 16 vCPUs (Intel Xeon)."]}}